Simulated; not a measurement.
{"formula": "Ca2Ag7Zn", "space_group": "P-4m2", "property": "relaxed structure and formation energy", "method": {"name": "r²SCAN", "program": "dft", "known_error": "On alloys and other crystals with few anions or none in our tests, it missed measured formation enthalpies by 0.05 eV per atom and volumes by 1.5% on average. Its competing phases and elements may have used any of our builds. Put on one zero, their energies agreed within 0.13 meV per atom in nine of ten, but about one magnetic run in fifty ended in another state."}, "notes": ["A learned potential took the relaxation's first steps, and DFT finished it. No distortion of lower symmetry was looked for, except any that an order of spins or orbitals brings, so the crystal may be unstable against one.", "The hull is built from a list of measured and predicted phases of these elements, in the same method. Most of those were relaxed by a learned potential and then loosely by DFT, which in a few left the potential's cell as it was.", "In our tests the cohesive energies of 22 transition metals missed by 0.4 eV per atom on average, and a compound carries its elements' errors in proportion.", "The states at the Fermi level are averaged over about 0.1 eV.", "A label such as Ag1 counts that element's sites, in the structure's order.", "The formation energy is relative to fcc Ca, fcc Ag and hcp Zn.", "Our list of phases has no other structure of this formula, so none was compared."], "values": {"formation_energy_eV_per_atom": -0.121, "energy_above_hull_meV_per_atom": 93, "cohesive_energy_eV_per_atom": 2.69, "band_gap_eV": 0.0, "states_at_fermi_level_per_eV_per_atom": 0.39, "unenhanced_sommerfeld_coefficient_mJ_per_K2_per_mol_of_atoms": 0.92, "density_g_per_cm3": 7.03, "volume_Å3_per_atom": 21.27, "magnetic_order": "none", "dimensions_of_bonding": 3, "is_polar": false, "nearest_neighbours_Å": {"Ag–Ag": 2.7, "Ag–Zn": 2.73, "Ca–Ag": 3.17}, "neighbours": {"Ca": "8 Ag (4 at 3.17 and 4 at 3.18 Å)", "Ag1 and Ag2": "8 Ag at 2.80 to 2.87 Å", "Ag3": "4 Ag at 2.73 Å and 4 Zn at 2.87 Å", "Ag4": "3 Ag (1 at 2.70 and 2 at 2.73 Å), 2 Zn at 2.73 Å and 4 Ca at 3.17 Å", "Ag5": "5 Ag (1 at 2.70 and 4 at 2.80 Å) and 4 Ca at 3.18 Å", "Zn": "8 Ag (4 at 2.73 and 4 at 2.87 Å)"}, "shortest_distances_of_other_pairs_Å": {"Ca–Zn": 3.77}, "lowest_mixture_of_other_formulas": [{"formula": "Ca2Ag7", "space_group": "Cmcm", "share_of_atoms": 0.761, "formation_energy_eV_per_atom": -0.218, "structure_is_from": "the Materials Project"}, {"formula": "CaAg2Zn3", "space_group": "P6/mmm", "share_of_atoms": 0.139, "formation_energy_eV_per_atom": -0.238, "structure_is_from": "Alexandria"}, {"formula": "CaAg8Zn4", "space_group": "I4/mmm", "share_of_atoms": 0.1, "formation_energy_eV_per_atom": -0.14, "structure_is_from": "OQMD"}], "energy_above_that_mixture_meV_per_atom": 93}, "structure": {"cell": {"a": 4.061, "c": 12.898}, "sites": [["Ca", "2g", 0, 0.5, 0.2541], ["Ag", "1a", 0, 0, 0], ["Ag", "1b", 0.5, 0.5, 0], ["Ag", "1c", 0.5, 0.5, 0.5], ["Ag", "2g", 0, 0.5, 0.6417], ["Ag", "2g", 0, 0.5, 0.851], ["Zn", "1d", 0, 0, 0.5]], "relaxed_in": "r²SCAN", "before_relaxation": {"source": "a calculated one from the Alexandria database", "space_group": "P-4m2", "cell": {"a": 4.159, "c": 12.753}, "sites": [["Ca", "2g", 0, 0.5, 0.2494], ["Ag", "1a", 0, 0, 0], ["Ag", "1b", 0.5, 0.5, 0], ["Ag", "1c", 0.5, 0.5, 0.5], ["Ag", "2g", 0, 0.5, 0.6415], ["Ag", "2g", 0, 0.5, 0.8522], ["Zn", "1d", 0, 0, 0.5]]}}, "notes_on_the_results": {"notes": ["No lower state came from starting with parallel spins."]}, "run_times": {"relaxation_and_ground_state": ["The learned potential PET-MAD, first guess at the structure, which DFT may not use (10 atoms): 16 s on 4 vCPUs (AMD EPYC).", "r²SCAN single point, 5 runs (10 atoms): from 15 s (144 k-points, light settings) to 39 s (432 k-points) on 4 vCPUs (Intel Xeon), summing to 2.1 min.", "r²SCAN relaxation (10 atoms, 243 k-points, 4 steps): 8 s on 16 vCPUs (AMD EPYC).", "r²SCAN single point with band energies (10 atoms, 196 k-points, bands at 123 k-points): 21 s on 16 vCPUs (Intel Xeon).", "Together these used 17 vCPU-minutes."]}}